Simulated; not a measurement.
{"formula": "La2CoSb4", "space_group": "P-4m2", "property": "altermagnetism and spin splitting", "method": {"name": "r²SCAN+rVV10", "program": "dft", "known_error": "Its classing of a given order agreed with a second analysis for all 137 antiferromagnets in our tests, so it is as sure as the calculated order and structure."}, "notes": ["In the calculated order, spins are opposed in half of the Co–Co pairs at 4.42 Å and in all at 6.25 Å. The real crystal's pattern can be another.", "The values leave out spin–orbit coupling.", "The remaining notes are on the crystal's structure and ground state.", "r²SCAN puts the magnetic metals Cr, Fe and Co too low in energy beside many of their compounds, so one that has been made can seem unstable, most of all where that element is among its competing phases.", "r²SCAN+rVV10 can give a metal moments that are too large, or that the real one lacks, and can choose the wrong order."], "values": {"is_altermagnet": false, "largest_spin_moment_within_a_sphere_μB": 1.64}, "structure": {"cell": {"a": 4.422, "c": 9.895}, "sites": [["La", "2g", 0, 0.5, 0.2365], ["Co", "1a", 0, 0, 0], ["Sb", "1c", 0.5, 0.5, 0.5], ["Sb", "1d", 0, 0, 0.5], ["Sb", "2g", 0, 0.5, 0.8767]], "relaxed_in": "r²SCAN+rVV10", "starting_structure": "a calculated one from the Materials Project"}, "ground_state": {"method": "r²SCAN+rVV10", "program": "dft", "energy_above_hull_meV_per_atom": 70, "magnetic_order": "antiferromagnetic"}, "notes_on_the_results": {"notes": ["It isn't an altermagnet, since a translation takes one spin's atoms to the other's, which makes the two spins' bands the same at every k-point. None of the orders that were searched is one."]}}